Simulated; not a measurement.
{"formula": "Ge3Se2I2", "space_group": "C2/m", "property": "spin–orbit splittings at the band edges", "method": {"name": "r²SCAN with spin–orbit coupling", "program": "dft", "known_error": "In our tests on 11 semiconductors with no atom heavier than tellurium, r²SCAN's split-off energies were typically 5% under the measured ones (in Carrier and Wei, arXiv:cond-mat/0403409), while its gaps are usually too narrow, and its spin splittings have had only one test against measurement (Sakano et al., arXiv:1205.3005)."}, "notes": ["The bands, and so the gap, were made self-consistent with spin–orbit coupling, with no atom moved.", "The crystal has an inversion, which with time reversal keeps every level twofold, so no band's spins are split.", "Coordinates of k are in the reciprocal axes of the conventional cell."], "caution": "The crystal's structure or ground state is in some doubt; see the notes after the results.", "values": {"r²SCAN_gap_without_the_coupling_eV": 0.87, "r²SCAN_gap_with_the_coupling_eV": 0.83, "valence_top_at": "near k = (0.94, 0, 0.03)", "conduction_bottom_at": "zone-boundary point k = (1, 0, −0.5)", "valence_spin_splitting_meV": 0, "valence_spin_splitting_coefficient_α_eV_Å": 0, "conduction_spin_splitting_meV": 0, "conduction_spin_splitting_coefficient_α_eV_Å": 0}, "structure": {"cell": {"a": 13.218, "b": 4.061, "c": 7.563, "beta": 98.97}, "sites": [["Ge", "2a", 0, 0, 0], ["Ge", "4i", 0.2528, 0, 0.7944], ["Se", "4i", 0.3706, 0, 0.096], ["I", "4i", 0.1163, 0, 0.3662]], "relaxed_in": "r²SCAN+rVV10", "starting_structure": "a guess, made by putting other elements into a known structure and scaling its cell"}, "ground_state": {"method": "r²SCAN+rVV10", "program": "dft", "energy_above_hull_meV_per_atom": 61, "magnetic_order": "none"}, "notes_on_the_results": {"notes": ["Without the coupling, neither edge is a threefold level that lies clear of the other bands, so no split-off energy is given.", "The remaining notes are on the crystal's structure and ground state.", "At its size, the gap in r²SCAN+rVV10 is typically 20 to 40% too narrow, by our tests, and can be under half the real one."]}, "run_times": {"this_property": ["r²SCAN single point, 2 runs (7 atoms): 13 s (48 k-points) and 29 s (200 k-points) on 4 vCPUs (Intel Xeon).", "r²SCAN single point with band energies (7 atoms, 120 k-points, bands at 183 k-points): 10 s on 16 vCPUs (Intel Xeon).", "r²SCAN single point with band energies, 3 runs (7 atoms, 120 k-points): from 15 s (bands at 11 k-points) to 22 s (bands at 22 k-points) on 4 vCPUs (Intel Xeon), summing to 53 s.", "r²SCAN+SOC single point with band energies (7 atoms, 80 k-points, with a search for the band edges over many further k-points): 24 s on 16 vCPUs (Intel Xeon).", "Together these used 15 vCPU-minutes."]}}